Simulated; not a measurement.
{"formula": "DyRu2Ge2", "space_group": "I4/mmm", "property": "relaxed structure and formation energy", "method": {"name": "r²SCAN", "program": "our DFT code", "known_error": "On compounds of trivalent lanthanides with 4f in the core in our tests, it missed measured volumes by 1.5% and five formation enthalpies by 0.1 eV per atom on average. Its competing phases and elements may have used one too. Put on one zero, their energies agreed within 0.13 meV per atom in nine of ten, but about one magnetic run in fifty ended in another state."}, "notes": ["A learned potential took the relaxation's first steps, and DFT finished it. No distortion of lower symmetry was looked for, except any that an order of spins or orbitals brings, so the crystal may be unstable against one.", "The hull is built from a list of measured and predicted phases of these elements, in the same method. Most of those were relaxed by a learned potential and then loosely by DFT, which in a few left the potential's cell as it was.", "The states at the Fermi level are averaged over about 0.1 eV.", "The formation energy is relative to hcp Dy (taken without spin, though weak 5d moments would lower it by about 20 meV per atom), hcp Ru and diamond Ge.", "Our list of phases has no other structure of this formula, so none was compared.", "Dy is calculated as trivalent, with its 4f electrons held in the core, so their moment and levels are left out. Its PAW file is pslibrary's, regenerated with an added f projector that was set by agreement with VASP.", "Holding 4f in the core leaves false steps in formation energy from one lanthanide to the next. The energy above the hull mostly cancels these steps. A frozen 4f shell overstates the lanthanides' contraction. In our r²SCAN tests against measured cells, insulators' volumes were typically 2% too large with Pr or Nd and 1 to 2% too small with Dy to Tm, against 0.5% too large with Y, La or Lu."], "structure": {"cell": {"a": 4.236, "c": 9.78}, "sites": [["Dy", "2a", 0, 0, 0], ["Ru", "4d", 0, 0.5, 0.25], ["Ge", "4e", 0, 0, 0.3692]], "relaxed_in": "r²SCAN", "before_relaxation": {"source": "a calculated one from the Materials Project", "space_group": "I4/mmm", "cell": {"a": 4.236, "c": 9.808}, "sites": [["Dy", "2a", 0, 0, 0], ["Ru", "4d", 0, 0.5, 0.25], ["Ge", "4e", 0, 0, 0.3693]]}}, "values": {"formation_energy_eV_per_atom": -0.711, "energy_above_hull_meV_per_atom": 0, "band_gap_eV": 0.0, "states_at_fermi_level_per_eV_per_atom": 0.43, "unenhanced_sommerfeld_coefficient_mJ_per_K2_per_mol_of_atoms": 1.02, "density_g_per_cm3": 9.65, "volume_Å3_per_atom": 17.55, "magnetic_order_without_4f_moments": "none", "dimensions_of_bonding": 3, "is_polar": false, "nearest_neighbours_Å": {"Ru–Ge": 2.42, "Dy–Ru": 3.23}, "neighbours": {"Dy": "8 Ru at 3.23 Å and 8 Ge at 3.26 Å [2 more Ge at 3.61 Å]", "Ru": "4 Ge at 2.42 Å, 4 Ru at 3.00 Å and 4 Dy at 3.23 Å", "Ge": "4 Ru at 2.42 Å, 1 Ge at 2.56 Å and 4 Dy at 3.26 Å [1 more Dy at 3.61 Å]"}, "lowest_mixture_of_other_formulas": [{"formula": "Dy2Ru3Ge5", "space_group": "Ibam", "share_of_atoms": 0.5, "formation_energy_eV_per_atom": -0.685, "structure_is_from": "the Materials Project"}, {"formula": "Dy4Ru7Ge6", "space_group": "Im-3m", "share_of_atoms": 0.425, "formation_energy_eV_per_atom": -0.674, "structure_is_by_analogy": true}, {"formula": "Ru", "share_of_atoms": 0.075}], "energy_above_that_mixture_meV_per_atom": -82}, "notes_on_the_results": {"notes": ["The relaxed crystal is itself among the listed phases, one from the Materials Project, and the Materials Project or the COD lists a sample in its space group.", "No lower state came from starting with parallel or opposed spins."]}, "run_times": {"relaxation_and_ground_state": ["The learned potential PET-OMat, first guess at the structure, which DFT may not use (5 atoms): 10 s on 4 vCPUs (AMD EPYC).", "Our DFT code, r²SCAN single point, 13 runs: from 6 s (5 atoms, 432 k-points, light settings) to 24 s (10 atoms, 216 k-points, spin-polarised, light settings) on 4 vCPUs (AMD EPYC), summing to 2.9 min.", "Our DFT code, r²SCAN relaxation, 2 runs (5 atoms): 14 s (512 k-points, 5 steps) and 17 s (972 k-points, 4 steps) on 4 vCPUs (AMD EPYC).", "Our DFT code, r²SCAN single point with band energies (5 atoms, 512 k-points, bands at 210 k-points): 17 s on 4 vCPUs (AMD EPYC).", "Together these used 15 vCPU-minutes."]}}